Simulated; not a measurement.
{"formula": "HfF4", "space_group": "P2_1/c", "property": "electric field gradients and quadrupole couplings", "method": {"name": "r²SCAN", "program": "dft", "known_error": "In our tests on 74 crystals, 83 quadrupole couplings of various elements lay typically 10% from the measured ones, and within 25% four times in five, though small ones can be far off."}, "notes": ["The gradients are for atoms at rest. Vzz is the tensor's principal value of largest size. A coupling is the size of eQVzz/h, for the isotope's tabulated quadrupole moment Q (Stone, IAEA, INDC(NDS)-0833, 2021). A site's number counts its element's sites in the structure's order.", "Spin–orbit coupling is left out, which can move the gradients at and beside Hf. In our tests it moved some heavy elements' by next to nothing, and Bi's in Bi₂Se₃ by over half.", "The remaining notes are on the crystal's structure and ground state.", "The gap of a halide in r²SCAN is typically 25 to 35% too narrow, by our tests."], "caution": "Some of these results are doubtful; see the notes after them.", "values": {"sites": {"Hf": {"Vzz_1e21_V_per_m2": -5.64, "asymmetry": 0.98, "isotope": "177Hf", "quadrupole_coupling_size_MHz": 460, "highest_NQR_line_MHz": 88.3}, "F1": {"Vzz_1e21_V_per_m2": 10.2, "asymmetry": 0.34}, "F2": {"Vzz_1e21_V_per_m2": 7.63, "asymmetry": 0.41}, "F3": {"Vzz_1e21_V_per_m2": 10.3, "asymmetry": 0.24}, "F4": {"Vzz_1e21_V_per_m2": 10.7, "asymmetry": 0.31}}}, "structure": {"cell": {"a": 5.556, "b": 5.564, "c": 7.927, "beta": 105.87}, "sites": [["Hf", "4e", 0.2117, 0.1664, 0.1704], ["F", "4e", 0.0056, 0.0396, 0.7086], ["F", "4e", 0.1415, 0.6578, 0.5212], ["F", "4e", 0.313, 0.2397, 0.452], ["F", "4e", 0.4823, 0.0432, 0.7348]], "relaxed_in": "r²SCAN", "starting_structure": "a guess, made by putting other elements into another crystal's structure, and relaxing or resizing it with learned potentials"}, "ground_state": {"method": "r²SCAN", "program": "dft", "energy_above_hull_meV_per_atom": 0, "magnetic_order": "none"}, "notes_on_the_results": {"notes": ["Where the asymmetry is near 1, Vzz's sign and axis say little."]}, "run_times": {"this_property": ["r²SCAN single point with electric field gradients (20 atoms, 180 k-points): 12 s on 16 vCPUs (AMD EPYC)."]}}